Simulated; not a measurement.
{"material": "amorphous SiO₂/largely crystalline HfO₂ with an oxide layer of 75% Ba and 25% Y", "family": "dipole layers between amorphous silica and largely crystalline hafnia", "design": {"dopant": "Ba", "codopant": "Y", "share": 25}, "added_cations_1e14_per_cm2": {"Ba": 5.44, "Y": 1.81}, "method": "Learned potentials made this structure. NEP89 quenched the two films, and PET-MAD relaxed them, and then, with every mass set to 25 u, melted the middle of the stack at 5000 K, held it at 3200 K for 4.5 ps, cooled it to 1400 K in 9 ps and then to 100 K, and relaxed it. r²SCAN at 500 eV (PAW, Γ point, dipole correction) then relaxed it for up to 12 steps, towards 0.12 eV/Å. Atoms tagged 0 stayed where the potentials put them, and those tagged 2 moved as one body. The undoped stacks' and crystalline oxides' values were calculated beforehand in the DFT code, with the same PAW files. A threshold shift is the vacuum step of a blank, which is the same stack with a layer of HfO₂, less this stack's.", "check_against_measurements": "This method missed its check: for six elements, differences between mean shifts were 0.32 V off, where 0.25 was allowed and predicting no change gives 0.44. That supports a large change's direction, and not its size. The other quantities are unchecked. No measured shift was compared for Ba. Measured with Y alone, in other stacks: −0.14 V for 0.1 nm of its oxide, and −0.22 V for 0.7 nm (Zheng et al., IEEE Transactions on Electron Devices, 2022).", "limits": "There is no silicon channel, gate metal or fixed charge, and the layer was put at the interface by hand. The potentials have no explicit long-range electrostatics. PET-MAD's energies favour large dipoles more than r²SCAN's do, so it probably exaggerates differences between layers. The slab's free faces can set its gap. The melt's height is fixed by an assumed volume for each oxide, which the added thickness mostly repeats.", "note": "This is one small glass. Its step scatters from glass to glass by 0.6 to 1.2 V, depending on the layer, so only the mean of many is a prediction. A state's shares are as the DFT code divides it among the atoms, and another division would give other shares.", "zero_of_the_shifts": "The blank only adds HfO₂ to HfO₂, which should shift nothing, yet its vacuum step lies 0.26 ± 0.05 V from that of the stack with no layer, for an unknown cause. So the zero of these shifts is unsure by about that much, and those from the blank were mostly more negative than the measured ones.", "threshold_shift_of_all_cells_V": {"mean": -1.22, "standard_error": 0.086, "cells": 128, "mean_from_the_stack_with_no_layer": -0.955}, "r2SCAN": {"vacuum_step_hafnia_less_silica_eV": 0.19, "slab_gap_eV": 3.265, "highest_filled_state_shares": {"O": 0.93, "Si": 0.0, "Hf": 0.04, "Ba": 0.03, "Y": 0.0}, "lowest_empty_state_shares": {"O": 0.68, "Si": 0.26, "Hf": 0.0, "Ba": 0.06, "Y": 0.0}, "threshold_shift_V": -1.782, "largest_force_left_eV_per_angstrom": 0.159, "dopants": {"Ba": {"effective_coordination_number": 4.48, "oxygen_bond_angstrom": 2.663, "share_of_its_oxygens_on_Si": 0.58, "share_of_its_oxygens_on_Hf": 0.54}, "Y": {"effective_coordination_number": 6.25, "oxygen_bond_angstrom": 2.352, "share_of_its_oxygens_on_Si": 0.64, "share_of_its_oxygens_on_Hf": 0.5}}, "Si_O_Si_bridges": 41, "oxygens_on_one_Si": 14, "O_O_bonds": 0}, "structure_from_the_learned_potentials": {"cell_angstrom": [10.5, 10.5, 29.0], "elements": "O O O Si O Si O Si O O O Si Si O Si O Si O O Si O O O Si Si O O O Si Si O Si O Si O Si O Si O Si O O Si O Si O O O O Si O O O O O O O O O O Si O Si O Si O O O O O Si O O O O O Hf O Hf Hf Hf Hf O O O O Hf O O Hf O O Hf O O Hf O O Hf O O O Hf O O O O Hf O Hf Hf O O O Hf O Hf O Hf O Hf O O Hf O O O O O O O O O O Hf Hf O Hf O Hf O O Hf O O Ba Ba O O Ba O O O Ba O O Ba Y Y O Ba", "tags": "00010110010111000001011011011100011010101001101101001010110000110101000111112111221121212222221222112111212122122211121211122221211211212212211211111111111111111", "positions_angstrom": [[5.747, 2.725, 7.383], [1.735, 3.892, 5.414], [0.318, 4.396, 7.561], [6.551, 2.817, 8.76], [6.294, 5.914, 7.243], [7.105, 1.776, 10.772], [1.925, 4.242, 9.879], [0.259, 4.372, 5.933], [9.318, 0.576, 5.152], [10.045, 5.347, 13.902], [5.131, 6.697, 5.147], [9.773, 8.567, 11.327], [0.658, 4.901, 9.062], [0.564, 2.895, 11.75], [8.843, 1.992, 5.813], [10.344, 5.91, 5.53], [7.461, 5.685, 8.345], [9.013, 8.357, 5.792], [1.593, 8.544, 7.516], [5.724, 7.416, 14.961], [6.5, 4.325, 5.192], [5.698, 8.843, 9.497], [9.599, 9.634, 12.53], [5.953, 2.95, 5.794], [1.427, 8.075, 9.089], [6.008, 7.654, 11.809], [3.918, 0.04, 8.379], [9.902, 4.256, 9.914], [0.608, 6.288, 13.168], [4.261, 8.923, 8.74], [9.634, 3.344, 5.323], [9.035, 6.769, 5.994], [1.346, 0.962, 8.185], [1.883, 3.896, 11.502], [1.406, 7.181, 14.273], [6.416, 5.857, 5.613], [0.376, 8.855, 10.078], [2.049, 9.017, 6.034], [6.578, 0.622, 11.681], [10.226, 0.905, 8.216], [7.002, 6.459, 9.676], [4.352, 7.884, 7.486], [3.193, 3.701, 6.142], [0.968, 6.504, 9.078], [6.743, 7.91, 10.435], [0.735, 9.336, 5.176], [2.971, 8.393, 9.657], [8.393, 2.589, 11.396], [9.304, 1.963, 7.382], [7.636, 0.467, 16.544], [8.743, 6.346, 7.567], [9.842, 10.011, 7.489], [1.707, 5.313, 12.333], [4.4, 3.028, 5.229], [8.271, 8.5, 10.616], [3.531, 5.275, 6.623], [7.355, 1.45, 9.165], [3.224, 3.23, 12.012], [7.236, 1.981, 5.478], [2.794, 10.474, 6.141], [9.833, 9.723, 5.889], [7.792, 6.409, 5.039], [9.834, 2.787, 10.657], [7.991, 0.857, 15.013], [3.943, 6.858, 6.249], [10.01, 1.441, 9.751], [7.516, 4.09, 8.662], [10.348, 7.188, 12.002], [2.828, 7.73, 5.436], [3.059, 2.506, 7.264], [2.815, 0.906, 7.494], [7.139, 7.973, 14.465], [2.727, 0.326, 14.52], [5.734, 7.787, 20.214], [3.59, 2.544, 18.051], [7.141, 9.983, 19.297], [0.479, 5.472, 23.531], [3.968, 5.275, 17.93], [0.503, 1.624, 19.839], [9.037, 9.067, 18.765], [2.23, 8.136, 22.426], [7.478, 5.472, 23.531], [9.521, 0.253, 19.707], [0.361, 5.433, 18.061], [7.48, 6.725, 21.947], [7.589, 7.632, 18.288], [9.228, 8.136, 22.429], [4.276, 10.165, 18.862], [7.477, 4.001, 22.143], [5.726, 2.885, 22.433], [0.478, 9.251, 22.143], [9.227, 4.324, 23.958], [7.48, 0.22, 23.537], [7.476, 1.474, 21.955], [3.894, 7.675, 18.424], [0.478, 0.219, 23.537], [5.733, 9.573, 23.958], [2.228, 4.322, 23.96], [4.23, 9.925, 15.383], [2.144, 7.935, 20.32], [7.481, 9.253, 22.14], [2.618, 8.916, 16.569], [7.419, 6.229, 19.838], [8.799, 9.835, 16.882], [5.723, 1.517, 23.909], [4.311, 8.106, 14.406], [2.227, 6.765, 23.898], [0.471, 6.581, 19.799], [5.728, 6.768, 23.901], [3.977, 5.472, 23.529], [3.828, 1.472, 19.68], [3.975, 3.999, 22.141], [9.226, 9.571, 23.961], [9.23, 1.515, 23.909], [9.376, 4.059, 18.348], [9.258, 7.871, 20.368], [4.089, 6.241, 19.849], [2.226, 1.512, 23.912], [5.745, 8.775, 18.359], [5.726, 4.327, 23.955], [2.396, 9.034, 18.615], [5.72, 5.195, 20.132], [9.305, 5.382, 20.049], [2.226, 2.882, 22.436], [0.478, 6.724, 21.946], [3.979, 6.725, 21.945], [2.231, 9.57, 23.956], [2.243, 2.675, 20.356], [9.231, 6.766, 23.903], [7.716, 1.688, 17.707], [9.128, 3.982, 16.386], [0.478, 1.472, 21.954], [2.201, 5.365, 19.83], [1.917, 0.313, 19.375], [9.226, 2.884, 22.434], [2.252, 4.141, 18.092], [3.975, 1.473, 21.954], [5.731, 8.136, 22.426], [7.555, 4.937, 18.242], [3.98, 0.22, 23.536], [3.983, 9.252, 22.142], [9.14, 2.72, 20.151], [7.577, 1.343, 19.762], [0.478, 3.999, 22.144], [6.073, 10.372, 16.707], [5.79, 3.652, 17.027], [4.818, 5.482, 12.266], [5.899, 2.904, 10.309], [5.446, 7.805, 16.531], [0.595, 9.542, 14.919], [5.382, 0.072, 13.975], [0.567, 2.748, 18.174], [5.742, 2.156, 20.073], [3.871, 0.722, 12.109], [2.193, 4.664, 16.166], [0.42, 8.227, 18.336], [8.862, 6.403, 15.953], [3.238, 6.649, 16.149], [7.384, 9.958, 13.393], [5.373, 5.823, 14.857], [0.375, 3.216, 14.909]]}, "structure_after_r2SCAN": {"cell_angstrom": [10.5, 10.5, 29.0], "elements": "O O O Si O Si O Si O O O Si Si O Si O Si O O Si O O O Si Si O O O Si Si O Si O Si O Si O Si O Si O O Si O Si O O O O Si O O O O O O O O O O Si O Si O Si O O O O O Si O O O O O Hf O Hf Hf Hf Hf O O O O Hf O O Hf O O Hf O O Hf O O Hf O O O Hf O O O O Hf O Hf Hf O O O Hf O Hf O Hf O Hf O O Hf O O O O O O O O O O Hf Hf O Hf O Hf O O Hf O O Ba Ba O O Ba O O O Ba O O Ba Y Y O Ba", "tags": "00010110010111000001011011011100011010101001101101001010110000110101000111112111221121212222221222112111212122122211121211122221211211212212211211111111111111111", "positions_angstrom": [[5.747, 2.725, 7.383], [1.735, 3.892, 5.414], [0.318, 4.396, 7.561], [6.55, 2.818, 8.773], [6.294, 5.914, 7.243], [7.053, 1.756, 10.802], [1.942, 4.171, 9.81], [0.259, 4.372, 5.933], [9.318, 0.576, 5.152], [9.596, 4.931, 13.332], [5.131, 6.697, 5.147], [9.686, 8.448, 11.135], [0.669, 4.874, 9.064], [0.621, 2.756, 11.658], [8.843, 1.992, 5.813], [10.344, 5.91, 5.53], [7.461, 5.685, 8.345], [9.013, 8.357, 5.792], [1.593, 8.544, 7.516], [5.284, 6.868, 14.754], [6.5, 4.325, 5.192], [5.736, 8.877, 9.362], [9.361, 9.396, 12.39], [5.953, 2.95, 5.794], [1.461, 8.042, 9.082], [6.217, 7.854, 11.691], [3.918, 0.04, 8.379], [9.911, 4.22, 9.912], [0.196, 5.998, 12.897], [4.264, 8.935, 8.713], [9.634, 3.344, 5.323], [9.035, 6.769, 5.994], [1.346, 0.962, 8.185], [1.878, 3.849, 11.446], [0.71, 6.836, 14.19], [6.416, 5.857, 5.613], [0.43, 8.833, 10.061], [2.049, 9.017, 6.034], [6.446, 0.623, 11.674], [10.226, 0.905, 8.216], [6.92, 6.427, 9.659], [4.352, 7.884, 7.486], [3.193, 3.701, 6.142], [1.012, 6.472, 9.052], [6.81, 7.971, 10.241], [0.735, 9.336, 5.176], [3.005, 8.371, 9.64], [8.394, 2.524, 11.396], [9.304, 1.963, 7.382], [7.061, 0.034, 16.193], [8.743, 6.346, 7.567], [9.842, 10.011, 7.489], [1.522, 5.25, 12.195], [4.4, 3.028, 5.229], [8.344, 8.494, 10.172], [3.531, 5.275, 6.623], [7.317, 1.439, 9.182], [3.263, 3.278, 11.942], [7.236, 1.981, 5.478], [2.794, 10.474, 6.141], [9.833, 9.723, 5.889], [7.792, 6.409, 5.039], [9.824, 2.745, 10.641], [7.496, 0.483, 14.705], [3.943, 6.858, 6.249], [9.982, 1.392, 9.741], [7.516, 4.09, 8.662], [10.103, 6.976, 11.688], [2.828, 7.73, 5.436], [3.059, 2.506, 7.264], [2.815, 0.906, 7.494], [6.71, 7.434, 14.309], [2.376, -0.091, 14.212], [5.077, 7.198, 19.828], [2.929, 2.006, 17.623], [6.499, 9.447, 18.895], [-0.184, 4.847, 23.116], [3.288, 4.72, 17.466], [-0.158, 1.054, 19.412], [8.387, 8.504, 18.38], [1.567, 7.511, 22.011], [6.815, 4.848, 23.116], [8.861, -0.327, 19.336], [-0.307, 4.872, 17.633], [6.817, 6.1, 21.532], [6.935, 7.062, 17.897], [8.565, 7.511, 22.014], [3.624, 9.593, 18.506], [6.814, 3.376, 21.728], [5.063, 2.26, 22.018], [-0.185, 8.626, 21.728], [8.564, 3.7, 23.543], [6.817, -0.405, 23.122], [6.813, 0.849, 21.54], [3.252, 7.088, 18.025], [-0.184, -0.406, 23.122], [5.07, 8.948, 23.543], [1.566, 3.698, 23.545], [3.808, 9.337, 15.018], [1.481, 7.343, 19.892], [6.818, 8.629, 21.724], [2.109, 8.404, 16.163], [6.758, 5.627, 19.43], [8.169, 9.346, 16.522], [5.06, 0.892, 23.494], [3.906, 7.438, 13.973], [1.564, 6.14, 23.483], [-0.188, 5.988, 19.378], [5.065, 6.143, 23.486], [3.314, 4.847, 23.114], [3.167, 0.932, 19.244], [3.312, 3.374, 21.726], [8.563, 8.946, 23.546], [8.567, 0.89, 23.494], [8.688, 3.479, 17.911], [8.616, 7.273, 19.946], [3.399, 5.642, 19.438], [1.563, 0.888, 23.496], [5.101, 8.225, 18.071], [5.063, 3.702, 23.54], [1.766, 8.461, 18.205], [5.029, 4.625, 19.726], [8.656, 4.783, 19.616], [1.563, 2.257, 22.02], [-0.185, 6.099, 21.53], [3.316, 6.1, 21.53], [1.568, 8.945, 23.541], [1.572, 2.065, 19.943], [8.568, 6.141, 23.488], [7.158, 1.234, 17.361], [8.452, 3.576, 15.939], [-0.185, 0.847, 21.538], [1.529, 4.755, 19.389], [1.234, -0.225, 18.811], [8.563, 2.259, 22.019], [1.576, 3.59, 17.609], [3.312, 0.848, 21.538], [5.068, 7.511, 22.011], [6.854, 4.294, 17.909], [3.318, -0.405, 23.121], [3.32, 8.627, 21.727], [8.498, 2.146, 19.753], [6.928, 0.802, 19.392], [-0.185, 3.374, 21.728], [5.476, 9.994, 16.287], [5.163, 3.142, 16.548], [4.894, 5.422, 12.015], [5.906, 2.949, 10.311], [4.798, 7.464, 16.183], [0.134, 9.297, 14.794], [4.941, -0.584, 13.559], [-0.112, 2.174, 17.718], [5.077, 1.584, 19.681], [3.562, 0.651, 11.998], [1.485, 4.161, 15.698], [-0.229, 7.67, 17.87], [8.644, 6.026, 15.583], [2.623, 6.125, 15.748], [6.984, 9.466, 13.134], [5.035, 5.265, 14.677], [-0.411, 2.702, 14.454]]}, "run_times": ["melt and quench of 2 cells with the learned potential PET-MAD, 64 runs (161 atoms): 1,936 to 6,638 s each on 4 vCPUs (AMD EPYC, Intel Xeon).", "r²SCAN relaxation, 128 runs (161 atoms): 107 to 960 s each on 16 vCPUs (AMD EPYC, Intel Xeon).", "HSE06 single point, 4 runs (161 atoms): 423 to 945 s each on 16 vCPUs (AMD EPYC, Intel Xeon)."]}